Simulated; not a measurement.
{"formula": "CoGa2TeO6", "space_group": "C2/c", "property": "altermagnetism and spin splitting", "method": {"name": "r²SCAN+U (U = 2.3 eV on Co)", "program": "dft", "known_error": "Its classing of a given order agreed with a second analysis for all 137 antiferromagnets in our tests, so it is as sure as the calculated order and structure."}, "notes": ["These values belong to the calculated collinear order, which may well not be the real one, and another order would have others.", "In the calculated order, spins are opposed in half of the Co–Co pairs at 3.21 Å. The real crystal's pattern can be another.", "The values leave out spin–orbit coupling.", "The remaining notes are on the crystal's structure and ground state.", "In our tests on oxides, the gap in r²SCAN with a U missed measured ones by 0.5 eV on average, and was about as often too wide as too narrow.", "r²SCAN+U can choose the wrong magnetic order, or give one to a crystal that really has none."], "values": {"is_altermagnet": false, "largest_spin_moment_within_a_sphere_μB": 2.59}, "structure": {"cell": {"a": 10.338, "b": 8.643, "c": 5.548, "beta": 103.12}, "sites": [["Co", "4e", 0, 0.0939, 0.25], ["Ga", "8f", 0.2115, 0.4024, 0.2643], ["Te", "4e", 0, 0.7185, 0.25], ["O", "8f", 0.1001, 0.1083, 0.6425], ["O", "8f", 0.1172, 0.2366, 0.1029], ["O", "8f", 0.1647, 0.4312, 0.558]], "relaxed_in": "r²SCAN+U (U = 2.3 eV on Co)", "starting_structure": "a calculated one from the Alexandria database"}, "ground_state": {"method": "r²SCAN+U", "program": "dft", "energy_above_hull_meV_per_atom": 59, "magnetic_order": "antiferromagnetic"}, "notes_on_the_results": {"notes": ["It isn't an altermagnet, since a translation takes one spin's atoms to the other's, which makes the two spins' bands the same at every k-point. None of the orders that were searched is one."]}}